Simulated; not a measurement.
{"property": "binding energies and charge levels of a defect pair", "host": "bixbyite In₂O₃", "formula": "In2O3", "space_group": "Ia-3", "defect": "an interstitial O next to an interstitial O", "symbol": "O_i–O_i", "method": "The defects' values and the gaps are calculated by DFT, and not measured. The main ones are the hybrid HSE06's, with PBE0's and r²SCAN's beside them where those were obtained. The program is the DFT code, a plane-wave PAW code, at 420 eV, with one mean-value k-point in each supercell. In every functional the cell is held at r²SCAN's lattice, and the host's sites and the distances between them are r²SCAN's. At each charge r²SCAN relaxed many starts in the small cell (sites, bonds made or broken, spins and random moves), and the best of those in the main cell. HSE06 then relaxed the best few at the charges that might be stable, with further starts where a carrier might settle on one atom. PBE0, whose gap is wider, relaxed HSE06's lowest states again. Charged cells have Kumagai and Oba's correction (Phys. Rev. B 89, 195205), by our own code, with the static permittivity. Band edges are the perfect crystal's in the same functional, a hybrid's from a coarse mesh plus r²SCAN's change to a fine one, and they aren't shifted to the measured gap. As a check of the size, r²SCAN's lowest structures were relaxed again in the large cell. There is no spin–orbit coupling, dispersion term or vibrational energy. Each run's spin is collinear and fixed. Open shells with no net spin were tried only on dangling bonds in a covalent crystal, or where some moments had turned over by themselves. Holes on separate anions were mostly tried only with parallel spins, so their net spin is undecided.", "known_error": "Against 60 measured levels of pairs, most of them in Si and none a deep one in an oxide, this method's HSE06 missed by 0.09 eV on average and by at most 0.42, so close levels or spins may be in the wrong order, and 14 of the 60 came out metastable or at or beyond a band's edge. Against 18 measured binding energies HSE06 missed by 0.21 eV on average and by at most 0.74, nearly always binding too strongly. Other functionals' values weren't checked against measurements. Levels in wide-gap oxides and nitrides are probably less sure, since they move with the share of exact exchange. The large cell moved about 95% of r²SCAN's levels and bindings by 0.09 eV or less, though it tends to move a layered host's further. Searching 61 defects again, with three times the random moves, found a lower state in HSE06 for 5 of them, by 0.2 to 0.5 eV, and at 7 of 183 stable charges.", "definitions": "The two parts are nearest neighbours of their kinds of site, and an interstitial lies beside its partner or on an atom beside it. A binding energy is the separate parts' energy less the pair's, so it's positive where they attract. At a fixed charge the parts share it in the cheapest way that their counted states allow, which may leave a hole (h⁺) or an electron (e⁻) to the crystal. At a given Fermi level each has its own stable charge, and electrons come and go at that level. A neutral defect is the lowest of its neutral state and its charged ones with their carriers given to the crystal, at the band's edge or self-trapped. Each charge has the lowest sites, shape and spin that were found for it, so a level may join states on unlike sites. Levels are thermodynamic. Stable charges, structures and unlabelled values are HSE06's. A level at or just beyond an edge is of a localised state, and may lie inside the real gap, above all where HSE06's is too narrow. Another functional's values are for the same charges, from its own valence band, and may lie outside its own gap. They're left out where no such state was obtained in it, or its lowest isn't counted. A state isn't counted if a carrier has over 30% of its weight spread on the far half of the atoms, so shallow, hydrogen-like levels are missing, and such a donor or acceptor shows as charged across the gap. Nor is one in which the host breaks down at an extreme charge, by joining its anions with more holes than the parts bring or by further atoms leaving their sites, though most that have a milder charge's shape do count, as do most pairs with v_O at +2. Such states weren't searched in full. A state's energy is its cell's less the perfect cell's, with its electrons exchanged at the valence band's top and no reservoir for its atoms. Its nearest atoms are in Å from its middle. An atom's moment is the spin in its share of the cell, which can be a neighbour's dangling bond's. A small v is a vacancy.", "band_gap_eV": {"HSE06": 2.6, "PBE0": 3.3, "r2SCAN": 1.66}, "binding_energies": {"at_fixed_charge": [{"reaction": "O_i(+1) + O_i(+1) → O_i–O_i(+2)", "binding_eV": {"HSE06": -0.06, "PBE0": -0.06, "r2SCAN": 0.08, "r2SCAN_in_the_large_cell": 0.1}}, {"reaction": "O_i(0) + O_i(+1) → O_i–O_i(+1)", "binding_eV": {"HSE06": 0.27, "PBE0": 0.27, "r2SCAN": 0.43, "r2SCAN_in_the_large_cell": 0.44}}, {"reaction": "O_i(0) + O_i(0) → O_i–O_i(0)", "binding_eV": {"HSE06": 0.2, "PBE0": 0.2, "r2SCAN": 0.17, "r2SCAN_in_the_large_cell": 0.18}}, {"reaction": "O_i(-2) + O_i(0) → O_i–O_i(-2)", "binding_eV": {"HSE06": 0.33, "PBE0": 0.33, "r2SCAN": 0.33, "r2SCAN_in_the_large_cell": 0.29}}], "by_fermi_level_in_HSE06": [{"fermi_level": "the host's own trapped hole's", "reaction": "O_i(+2) + O_i(+2) + 2 e⁻ → O_i–O_i(+2)", "binding_eV": {"HSE06": -1.14}}, {"fermi_level": "mid-gap", "reaction": "O_i(0) + O_i(0) → O_i–O_i(0)", "binding_eV": {"HSE06": 0.2}}, {"fermi_level": "the conduction band's bottom", "reaction": "O_i(-2) + O_i(-2) → O_i–O_i(-2) + 2 e⁻", "binding_eV": {"HSE06": 0.06}}], "between_neutral_defects_in_HSE06": {"binding_eV": {"HSE06": 0.2}, "with_their_carriers_in_the_crystal": []}}, "stable_charges_in_HSE06": [2, 1, 0, -2], "charge_transition_levels": [{"transition": "(+2/+1)", "above_valence_band_eV": {"HSE06": 0.7, "PBE0": 1.07, "r2SCAN": -0.03, "r2SCAN_in_the_large_cell": 0.02}, "below_conduction_band_in_HSE06_eV": 1.91}, {"transition": "(+1/0)", "above_valence_band_eV": {"HSE06": 1.1, "PBE0": 1.48, "r2SCAN": 0.59, "r2SCAN_in_the_large_cell": 0.61}, "below_conduction_band_in_HSE06_eV": 1.5}, {"transition": "(0/-2)", "above_valence_band_eV": {"HSE06": 2.4, "PBE0": 2.79, "r2SCAN": 1.57, "r2SCAN_in_the_large_cell": 1.58}, "below_conduction_band_in_HSE06_eV": 0.2}], "levels_of_metastable_charges_between": [{"transition": "(-1/-2)", "above_valence_band_eV": {"HSE06": 1.95, "r2SCAN": 1.36}, "below_conduction_band_in_HSE06_eV": 0.65}], "parts_alone": {"O_i": {"stable_charges_in_HSE06": [2, 1, 0, -2], "charge_transition_levels": [{"transition": "(+2/+1)", "above_valence_band_eV": {"HSE06": 0.65, "PBE0": 1.03, "r2SCAN": -0.27, "r2SCAN_in_the_large_cell": -0.23}, "below_conduction_band_in_HSE06_eV": 1.95}, {"transition": "(+1/0)", "above_valence_band_eV": {"HSE06": 1.03, "PBE0": 1.41, "r2SCAN": 0.32, "r2SCAN_in_the_large_cell": 0.35}, "below_conduction_band_in_HSE06_eV": 1.58}, {"transition": "(0/-2)", "above_valence_band_eV": {"HSE06": 2.47, "PBE0": 2.85, "r2SCAN": 1.65, "r2SCAN_in_the_large_cell": 1.64}, "below_conduction_band_in_HSE06_eV": 0.13}], "levels_of_metastable_charges_between": [{"transition": "(-1/-2)", "above_valence_band_eV": {"HSE06": 2.03, "PBE0": 2.41, "r2SCAN": 1.44, "r2SCAN_in_the_large_cell": 1.41}, "below_conduction_band_in_HSE06_eV": 0.57}]}}, "states": [{"method": "HSE06", "charge": 2, "stable_for_fermi_levels_eV": [0.0, 0.7], "net_spin_μB": 0, "structure": "One O lies between the sites, with 2 O at 1.39 to 1.42 Å and 1 In at 2.31 Å. One O lies between the sites, with 2 O at 1.40 to 1.42 Å and 2 In at 2.33 to 2.39 Å. Those two atoms are 1.42 Å apart. Of the host's other atoms, these have drawn apart: In–O from 2.21 to 3.09 Å and In–O from 2.18 to 2.99 Å.", "energy_eV": {"HSE06": -1127.694}, "of_which_Kumagai_Oba_correction_eV": 0.774, "nearest_atoms": ["O -0.54 0.34 0.32", "O 0.54 -0.34 -0.32", "O -1.61 0.34 -0.56", "O 0.05 -1.62 -0.59", "In -0.45 2.47 1.20", "In 2.26 -0.47 1.24", "In -0.58 -0.31 -2.42", "O 1.01 1.01 2.12", "O -1.86 1.29 2.32", "In -3.19 -0.03 1.10", "O -1.94 -1.50 2.01", "O 3.07 -1.79 -0.36", "O 0.79 1.32 -2.73", "In -0.50 -0.26 3.21", "O 3.19 0.96 0.04", "O 0.87 -1.79 2.31"], "next_state_found": {"method": "HSE06", "higher_by_eV": {"HSE06": 0.14}, "net_spin_μB": 0, "structure": "One O lies 0.99 Å from a 4-fold site of O, with 1 O at 1.31 Å and 2 In at 2.22 to 2.37 Å. One O lies between the sites, with 1 O at 1.31 Å and 2 In at 2.22 to 2.37 Å. Those two atoms are 2.45 Å apart. Of the host's other atoms, these have drawn apart: In–O from 2.21 to 3.03 Å and In–O from 2.21 to 3.03 Å."}}, {"method": "HSE06", "charge": 1, "stable_for_fermi_levels_eV": [0.7, 1.1], "net_spin_μB": 1, "structure": "One O lies between the sites, with 1 O at 1.45 Å and 2 In at 2.08 to 2.24 Å. One O lies 0.91 Å from a 4-fold site of O, with 1 O at 1.31 Å and 2 In at 2.20 to 2.31 Å. Those two atoms are 2.64 Å apart. Of the host's other atoms, these have drawn apart: In–O from 2.21 to 3.01 Å and In–O from 2.21 to 3.07 Å. Its largest moments, in μB, are 0.56 on O and 0.36 on O.", "energy_eV": {"HSE06": -1126.997}, "of_which_Kumagai_Oba_correction_eV": 0.242, "nearest_atoms": ["O -1.13 0.53 0.44", "O 1.13 -0.53 -0.44", "O 0.93 -1.27 0.63", "O -1.96 -0.65 0.32", "In 0.07 0.63 2.14", "In 2.70 1.01 -0.43", "In -2.68 0.85 -1.15", "In -0.66 -1.94 -0.85", "O 1.04 -2.77 -1.81", "O 1.19 1.94 0.92", "O 3.48 -0.31 -1.89", "O -3.62 1.88 0.47", "O 1.50 1.94 -1.89", "O -1.28 -0.44 -2.31", "O -1.19 2.04 2.94", "O -1.27 2.38 -1.87", "O 3.81 -0.38 0.89"], "next_state_found": {"method": "HSE06", "higher_by_eV": {"HSE06": 0.02}, "net_spin_μB": 1, "structure": "One O lies between the sites, with 1 O at 1.31 Å and 2 In at 2.20 to 2.34 Å. One O lies 0.95 Å from a 4-fold site of O, with 1 O at 1.46 Å and 2 In at 2.12 to 2.13 Å. Those two atoms are 2.64 Å apart. Of the host's other atoms, these have drawn apart: In–O from 2.21 to 3.04 Å and In–O from 2.21 to 2.98 Å. Its largest moments, in μB, are 0.57 on O and 0.35 on O."}}, {"method": "HSE06", "charge": 0, "stable_for_fermi_levels_eV": [1.1, 2.4], "net_spin_μB": 0, "structure": "One O lies between the sites, with 1 O at 1.45 Å and 2 In at 2.09 to 2.17 Å. One O lies 0.95 Å from a 4-fold site of O, with 1 O at 1.45 Å and 2 In at 2.10 to 2.15 Å. Those two atoms are 2.83 Å apart. Of the host's other atoms, these have drawn apart: In–O from 2.21 to 2.98 Å and In–O from 2.21 to 2.99 Å.", "energy_eV": {"HSE06": -1125.894}, "of_which_Kumagai_Oba_correction_eV": 0, "nearest_atoms": ["O -1.20 0.56 0.49", "O 1.20 -0.56 -0.49", "O -1.89 -0.71 0.30", "O 0.96 -1.18 0.80", "In 0.19 0.51 2.05", "In 2.72 0.89 -0.44", "In -0.43 -1.91 -0.83", "In -2.57 0.82 -1.18", "O 1.18 -2.87 -1.84", "O -3.56 1.86 0.45", "O -1.05 1.97 2.91", "O 3.62 -0.35 -1.93", "O 1.27 1.94 0.91", "O 1.61 1.92 -1.92", "O -1.16 2.36 -1.89", "O -1.18 -0.45 -2.34", "O 3.93 -0.44 0.87"], "next_state_found": {"method": "HSE06", "higher_by_eV": {"HSE06": 0.09}, "net_spin_μB": 0, "structure": "One O lies between the sites, with 1 O at 1.45 Å and 2 In at 2.09 to 2.16 Å. One O lies 0.93 Å from a 4-fold site of O, with 1 O at 1.46 Å and 2 In at 2.09 to 2.14 Å. Those two atoms are 3.82 Å apart. Of the host's other atoms, these have drawn apart: In–O from 2.21 to 2.97 Å and In–O from 2.21 to 2.99 Å."}}, {"method": "HSE06", "charge": -1, "stable_for_fermi_levels_eV": null, "net_spin_μB": 1, "structure": "One O lies between the sites, with 4 In at 2.14 to 2.44 Å and 6 O at 2.21 to 2.69 Å. One O lies 0.97 Å from a 4-fold site of O, with 1 O at 1.46 Å and 2 In at 2.09 to 2.14 Å. Those two atoms are 4.85 Å apart. Of the host's other atoms, these have drawn apart: In–O from 2.21 to 2.96 Å. Its largest moments, in μB, are 0.64 on O and 0.29 on O.", "energy_eV": {"HSE06": -1123.039}, "of_which_Kumagai_Oba_correction_eV": 0.04}, {"method": "HSE06", "charge": -2, "stable_for_fermi_levels_eV": [2.4, 2.6], "net_spin_μB": 0, "structure": "One O lies between the sites, with 4 In at 2.13 to 2.16 Å and 6 O at 2.55 to 2.63 Å. One O lies 0.98 Å from a 4-fold site of O, with 1 O at 1.46 Å and 2 In at 2.09 to 2.14 Å. Those two atoms are 4.74 Å apart. Of the host's other atoms, these have drawn apart: In–O from 2.21 to 2.95 Å.", "energy_eV": {"HSE06": -1121.088}, "of_which_Kumagai_Oba_correction_eV": 0.34, "nearest_atoms": ["O -1.90 1.41 -0.08", "O 1.90 -1.41 0.08", "O 0.61 -1.52 0.75", "In 1.88 0.11 -1.35", "In -2.90 2.74 1.24", "In -0.59 2.39 -1.44", "In 2.19 -3.06 1.42", "In -3.26 0.07 -1.08", "In -0.69 0.18 1.20", "O -4.38 1.33 0.53", "O -1.26 3.88 -0.05", "O -1.85 0.79 -2.56", "O -1.86 -1.22 -0.13", "O 0.73 1.37 -0.04", "O -1.95 1.32 2.55", "O 3.23 -1.45 2.41", "O 0.54 -1.47 -2.36", "In -0.46 -2.63 -0.86", "O 3.40 0.98 -0.11", "O 3.34 -1.01 -2.37", "O 0.93 -4.16 -0.05", "O 3.75 -3.80 0.02"], "next_state_found": {"method": "HSE06", "higher_by_eV": {"HSE06": 0.16}, "net_spin_μB": 0, "structure": "One O lies between the sites, with 4 In at 2.08 to 2.21 Å and 6 O at 2.53 to 2.63 Å. One O lies 0.99 Å from a 4-fold site of O, with 1 O at 1.46 Å and 2 In at 2.14 to 2.17 Å. Those two atoms are 3.97 Å apart. Of the host's other atoms, these have drawn apart: In–O from 2.21 to 3.06 Å."}}, {"method": "HSE06", "charge": -3, "stable_for_fermi_levels_eV": null, "net_spin_μB": 1, "structure": "One O lies between the sites, with 4 In at 2.12 to 2.18 Å and 6 O at 2.56 to 2.62 Å. One O lies between the sites, with 4 In at 2.11 to 2.57 Å and 5 O at 2.22 to 2.67 Å. Those two atoms are 5.55 Å apart. Its largest moments, in μB, are 0.57 on O and 0.37 on O.", "energy_eV": {"HSE06": -1117.589}, "of_which_Kumagai_Oba_correction_eV": 0.877}], "search": {"charges_tried": [-6, -5, -4, -3, -2, -1, 0, 1, 2], "r2SCAN_relaxations_in_the_small_cell": 523, "r2SCAN_relaxations_in_the_main_cell": 57, "HSE06_relaxations": 37}, "host_crystal": {"lattice": "relaxed in r²SCAN", "primitive_cell_Å": ["5.0785 5.0785 5.0785", "5.0785 -5.0785 -5.0785", "-5.0785 5.0785 -5.0785"], "atoms_Å": ["In 0.0000 0.0000 0.0000", "In 0.0000 5.0785 0.0000", "In 0.0000 0.0000 -5.0785", "In 5.0785 0.0000 0.0000", "In -2.1945 5.0785 -2.5393", "In 7.2731 0.0000 -2.5393", "In 2.1945 0.0000 -2.5393", "In 2.8840 5.0785 -2.5393", "In 2.5393 2.8840 0.0000", "In 2.5393 2.1945 -5.0785", "In 7.6178 2.1945 0.0000", "In -2.5393 2.8840 -5.0785", "In 0.0000 2.5393 -7.2731", "In 5.0785 2.5393 2.1945", "In 5.0785 2.5393 -2.8840", "In 0.0000 2.5393 -2.1945", "O 0.9685 1.4232 -3.7361", "O 4.1100 3.6553 -1.3424", "O -0.9685 3.6553 -3.7361", "O 6.0471 1.4232 -1.3424", "O 0.9685 8.7339 -1.3424", "O 4.1100 -3.6553 -3.7361", "O -0.9685 6.5017 -1.3424", "O 6.0471 -1.4232 -3.7361", "O 1.3424 6.0471 -3.6553", "O 3.7361 -0.9685 -1.4232", "O 1.3424 4.1100 -1.4232", "O 3.7361 0.9685 -3.6553", "O 3.7361 6.0471 3.6553", "O 1.3424 -0.9685 -8.7339", "O 3.7361 4.1100 1.4232", "O 1.3424 0.9685 -6.5017", "O 1.4232 6.4210 0.9685", "O 3.6553 -1.3424 -6.0471", "O 3.6553 6.4210 -0.9685", "O 1.4232 -1.3424 -4.1100", "O 3.6553 3.7361 -4.1100", "O 1.4232 1.3424 -0.9685", "O 1.4232 3.7361 -6.0471", "O 3.6553 1.3424 0.9685"], "static_permittivity_in_r2SCAN_xx_yy_zz": [10.5, 10.5, 10.5], "supercells": {"small": {"atoms": 80, "nearest_image_Å": 10.2}, "main": {"atoms": 160, "nearest_image_Å": 14.4, "matrix": [[-1, 1, 0], [-1, -1, -2], [-1, -2, -1]], "k_point": [-0.02, 0.52, -0.25]}, "large": {"atoms": 320, "nearest_image_Å": 17.6}}}, "notes_on_the_results": {"notes_with_values_in_HSE06_unless_they_name_another_method": ["In HSE06 the host traps a hole by itself, 0.11 eV from the band's edge, so a further one that a defect holds no more than 0.05 eV deeper isn't counted."]}, "run_times": ["search of many r²SCAN relaxations, four at a time, in the small cell, 12 runs (81 to 82 atoms): 568 to 2,119 s each on 16 vCPUs (AMD EPYC, Intel Xeon).", "r²SCAN relaxation, in the main cell, 58 runs: 64 to 361 s each on 8 vCPUs (AMD EPYC, Intel Xeon).", "HSE06 band edges, in the primitive cell (40 atoms): 15 s on 32 vCPUs (AMD EPYC).", "r²SCAN band edges, in the primitive cell, 2 runs (40 atoms): 7 to 12 s each on 32 vCPUs (AMD EPYC).", "HSE06 relaxation, in the main cell, 38 runs: 6 to 30 s each on one H100.", "r²SCAN relaxation, in the large cell: 54 s on 32 vCPUs (AMD EPYC).", "r²SCAN relaxation, in the large cell, 4 runs: 7 to 13 s each on one H100.", "PBE0 relaxation, in the main cell, 5 runs: 6 to 11 s each on one H100.", "PBE0 band edges, in the primitive cell (40 atoms): 12 s on 32 vCPUs (AMD EPYC)."]}